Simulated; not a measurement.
{"material": "I4/mmm TaNi₂(112) on Im-3m Ra(110)", "family": "joints between two conductors", "design": {"substrate": "Ra", "film": "TaNi2", "fit": 1}, "method": "One abrupt interface between two stoichiometric slabs in vacuum, at 0 K, with the film strained to the substrate. Indices are on the axes of each space group's standard setting. Each crystal was relaxed beforehand in r²SCAN+rVV10 in VASP. The learned potential PET-MAD ranked its faces and endings, and with D3 chose the arrangement, and but for magnetic metals and some other magnets set the film's thinning and inner displacements and each slab's far face, which DFT holds as they are. r²SCAN+rVV10 in our DFT code (PAW, 480 eV, dipole correction) relaxed up to 6 Å on each side of the interface, and the same atoms of each slab alone, for up to three pairs of endings. The values are those of the pair with the highest work of separation less the cost of its two cuts, which is the potential's less what the bare slabs gain in DFT.", "check_against_measurements": {"summary": "The works were compared with published values for 30 pairs. The 6 pairs of solid elements, whose values rest on estimated surface energies, were 0.27 J/m² off (root mean square), but the 24 of a metal on a carbide, nitride or boride, mostly measured as liquid drops and then raised by 28% (the median by which the solid metals' calculated surface energies exceed their liquids' measured surface tensions), were 1.3 J/m² too high on average, and their differences hardly beat predicting none (1.15 against 1.26 J/m²). The work functions of 41 faces, nearly all of elements, were 0.31 eV off, and 0.11 eV too low on average. Works between other compounds, and the distance, are unchecked. About a fifth of the library was added after this comparison: most of its magnets, ordered alloys and semimetals, every crystal of over 24 atoms, and those with Pr, Nd or a noble gas.", "properties": {"work of separation": {"bar": "missed, with an error in a change of 1.18 J/m², against a bar of 0.45 and 1.44 for predicting no change", "least_change_taken_as_resolved": "1.45 J/m²"}, "contact potential": {"bar": "missed, with an error in a change of 0.41 eV, against a bar of 0.30 and 0.82 for predicting no change", "least_change_taken_as_resolved": "0.45 eV"}}}, "warnings": ["Nothing tests how far the two crystals would react in time, or whether this interface could be grown. Other faces, endings or oxygen contents can give very different values."], "caution": "Some of these results are doubtful; see the notes after them.", "substrate": {"formula": "Ra", "space_group": "Im-3m", "lattice_lengths_A": [5.197, 5.197, 5.197], "face": "(110)", "cells_in_the_ending": 1, "outer_planes_before_relaxing": "Ra, Ra at 3.7 Å", "bare_work_function_eV": 2.35}, "film": {"formula": "TaNi2", "space_group": "I4/mmm", "lattice_lengths_A": [3.135, 3.135, 7.807], "face": "(112)", "cells_in_the_ending": 1, "outer_planes_before_relaxing": "Ni, Ni at 0.6 Å, Ta at 1.3 Å, Ni at 1.9 Å", "on_the_relaxed_bare_face": "each element's outermost atom lies at a depth of 0.0 Å for Ni and 1.1 Å for Ta", "note": "The lattice lengths are the unstrained crystal's, and the bare levels the strained film's.", "bare_work_function_eV": 4.43}, "fit": "3 cells of TaNi₂(112) on 3 of Ra(110), with [11-1] along [1-1-1], in 57.3 Å² and 66 atoms; the film is strained by +0.3% and −4.3% in the plane and +1.4% along its normal", "values": {"work_of_separation_J_per_m2": 2.36, "shortest_distance_across_A": 3.16, "contact_potential_eV": 2.08}, "standard_errors": {}, "definitions": {"work_of_separation_J_per_m2": "The energy to part the interface into two relaxed slabs, with the film still strained.", "shortest_distance_across_A": "The shortest distance between an atom of the substrate and one of the film.", "contact_potential_eV": "The film's work function less the substrate's, on the bare faces that join."}, "search": ["the learned potential PET-MAD, with D3's dispersion, relaxed 30 placings of 3 pairs of endings, and has a work of separation of 2.50 J/m² for this one", "TaNi₂ ends, before relaxing and in one cell of its face, in Ni, Ni at 0.6 Å, Ta at 1.3 Å, Ni at 1.9 Å"], "other_endings": ["in the same DFT with TaNi₂ ending in Ni, Ta at 0.6 Å, Ni at 1.3 Å, Ni at 1.9 Å, which ranks 0.33 J/m² behind: contact potential +1.45 eV and work of separation 1.63 J/m², with a bare work function of 3.80 eV for TaNi₂ and Ni–Ra nearest across (its joined cell's furthest atom, of Ra, moved 1.77 Å; less sure, for a rearranged joined cell and a slab that may have changed form)", "in the same DFT with TaNi₂ ending in Ta, Ni at 0.6 Å, Ni at 1.3 Å, Ta at 1.9 Å, which ranks 0.34 J/m² behind: contact potential +1.40 eV and work of separation 1.98 J/m², with a bare work function of 3.75 eV for TaNi₂ and Ni–Ra nearest across (its joined cell's furthest atom, of Ra, moved 1.78 Å; less sure, for a rearranged joined cell and a slab that may have changed form)"], "bonding": "shortest distance across 3.16 Å (Ni–Ra, the film's atom first); contacts within 1.17 times their covalent radii and 0.7 Å of both atoms' shortest: Ni–Ra 24.4 per nm² at 3.16–3.82 Å, Ta–Ra 10.5 per nm² at 3.66–3.69 Å", "structure": {"cell_A": [[4.501, 0.0, 0.0], [0.0, 12.73, 0.0], [0.0, 0.0, 38.4]], "symbols": "Ra Ra Ra Ra Ra Ra Ra Ra Ra Ra Ra Ra Ta Ni Ni Ta Ni Ni Ta Ni Ni Ta Ni Ni Ta Ni Ni Ta Ni Ni Ta Ni Ni Ta Ni Ni Ta Ni Ni Ta Ni Ni Ta Ni Ni Ta Ni Ni Ta Ni Ni Ta Ni Ni Ta Ni Ni Ta Ni Ni Ta Ni Ni Ta Ni Ni", "substrate_atoms": 12, "positions_from_the_learned_potential_A": [[1.56, 2.12, 7.11], [0.0, -0.0, 11.01], [0.87, 2.2, 14.81], [2.89, 0.14, 18.61], [0.06, 6.36, 7.11], [3.0, 4.24, 11.01], [0.25, 6.52, 14.82], [2.81, 4.36, 18.55], [3.06, 10.6, 7.11], [1.5, 8.49, 11.01], [2.74, 10.74, 14.58], [2.71, 8.58, 18.61], [4.32, 8.61, 31.29], [0.81, 10.73, 30.54], [2.11, 8.61, 30.23], [3.13, 10.73, 29.41], [4.43, 0.12, 28.9], [0.88, 10.73, 27.98], [2.14, 8.6, 27.47], [3.21, 10.73, 26.76], [4.42, 8.61, 26.24], [0.99, 10.73, 25.46], [2.24, 0.12, 24.99], [3.2, 10.73, 24.05], [4.46, 8.61, 23.6], [0.99, 10.73, 22.79], [2.3, 8.61, 22.43], [3.29, 10.73, 21.53], [0.18, 0.13, 21.16], [1.11, 10.74, 20.3], [4.32, 0.12, 31.29], [0.81, 2.24, 30.54], [2.11, 0.12, 30.23], [3.13, 2.24, 29.41], [4.43, 4.36, 28.9], [0.88, 2.24, 27.98], [2.14, 0.12, 27.47], [3.21, 2.24, 26.76], [4.42, 0.12, 26.24], [0.99, 2.24, 25.46], [2.24, 4.36, 24.98], [3.2, 2.24, 24.06], [4.47, 0.12, 23.61], [0.99, 2.24, 22.79], [2.31, 0.12, 22.44], [3.28, 2.24, 21.54], [0.17, 4.36, 21.15], [1.11, 2.25, 20.31], [4.32, 4.36, 31.29], [0.81, 6.49, 30.54], [2.11, 4.36, 30.23], [3.13, 6.48, 29.41], [4.43, 8.6, 28.9], [0.88, 6.48, 27.98], [2.14, 4.36, 27.47], [3.21, 6.48, 26.76], [4.42, 4.36, 26.24], [0.99, 6.48, 25.46], [2.23, 8.6, 24.98], [3.2, 6.48, 24.06], [4.46, 4.36, 23.6], [1.0, 6.49, 22.8], [2.3, 4.37, 22.43], [3.29, 6.48, 21.54], [0.16, 8.61, 21.14], [1.11, 6.47, 20.33]], "relaxed_positions_A": [[1.56, 2.12, 7.11], [0.0, 0.0, 11.01], [0.96, 2.14, 14.78], [2.87, 0.11, 18.56], [0.06, 6.36, 7.11], [3.0, 4.24, 11.01], [0.16, 6.52, 14.76], [2.72, 4.37, 18.54], [3.06, 10.6, 7.11], [1.5, 8.49, 11.01], [2.87, 10.7, 14.57], [2.59, 8.61, 18.57], [4.38, 8.61, 31.31], [0.86, 10.73, 30.56], [2.16, 8.61, 30.25], [3.19, 10.73, 29.44], [4.49, 0.12, 28.92], [0.94, 10.73, 28.0], [2.19, 8.61, 27.49], [3.26, 10.73, 26.78], [4.47, 8.61, 26.26], [1.03, 10.73, 25.46], [2.28, 0.12, 25.0], [3.22, 10.73, 24.04], [4.49, 8.61, 23.59], [1.02, 10.73, 22.79], [2.32, 8.61, 22.44], [3.29, 10.72, 21.51], [0.18, 0.13, 21.14], [1.05, 10.76, 20.3], [4.38, 0.12, 31.31], [0.86, 2.25, 30.56], [2.16, 0.12, 30.25], [3.19, 2.24, 29.44], [4.49, 4.36, 28.92], [0.94, 2.24, 28.0], [2.19, 0.12, 27.49], [3.26, 2.24, 26.78], [4.47, 0.12, 26.26], [1.03, 2.25, 25.46], [2.28, 4.37, 25.0], [3.21, 2.25, 24.03], [4.5, 0.12, 23.59], [1.01, 2.25, 22.77], [2.33, 0.12, 22.44], [3.28, 2.25, 21.5], [0.18, 4.36, 21.14], [1.04, 2.23, 20.26], [4.38, 4.37, 31.31], [0.86, 6.49, 30.56], [2.16, 4.37, 30.25], [3.19, 6.49, 29.44], [4.49, 8.61, 28.92], [0.94, 6.49, 28.0], [2.19, 4.36, 27.49], [3.26, 6.49, 26.78], [4.47, 4.37, 26.26], [1.03, 6.49, 25.46], [2.28, 8.61, 25.0], [3.22, 6.49, 24.04], [4.49, 4.36, 23.59], [1.01, 6.49, 22.77], [2.33, 4.37, 22.44], [3.28, 6.49, 21.5], [0.17, 8.61, 21.13], [1.03, 6.47, 20.28]], "largest_force_eV_per_A": 0.055}, "notes_on_the_results": {"warnings": ["The joined cell has rearranged, moving an atom of Ra in Ra by 1.6 Å, and another search could end elsewhere.", "In the joined cell, through much of the slab of Ra, some distances between neighbours have changed by about 0.4 Å beyond any strain, so it may no longer have the structure that is named."]}, "run_times": ["structure search with the learned potential PET-MAD and D3 (66 atoms): 127 s on 16 vCPUs (AMD EPYC).", "r²SCAN+rVV10 relaxation of a slab in our DFT code, 5 runs (12 to 66 atoms): 85 to 4,476 s each on 16 vCPUs (AMD EPYC).", "r²SCAN+rVV10 single point of a slab in our DFT code, 4 runs (12 to 66 atoms): 46 to 6,317 s each on 16 vCPUs (AMD EPYC).", "r²SCAN+rVV10 relaxation of a slab in our DFT code, 3 runs (54 atoms): 62 to 128 s each on 16 vCPUs (Intel Xeon).", "r²SCAN+rVV10 single point of a slab in our DFT code, 3 runs (54 atoms): 38 to 54 s each on 16 vCPUs (AMD EPYC)."]}